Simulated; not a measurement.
{"formula": "Rb2AgHg", "space_group": "P2_1/m", "property": "Bader charges", "method": {"name": "r²SCAN, with Bader's analysis of the density", "program": "our DFT code", "known_error": "In our tests on over 100 crystals, our DFT code's and VASP's mean charges of an element differed by 0.01 e in the median, and by about 0.3 e at most, in perchlorates, where our DFT code's match a calculation with all the electrons."}, "notes": ["A Bader charge is not an oxidation state: in a salt it's usually smaller, and in an alloy it also counts how the atoms share the space.", "Our own script averages the atoms' charges, and gives any maximum of the density on a bond between two like atoms of a non-metal or metalloid to those atoms.", "Electrons between the atoms, as in an electride, count as an atom's unless the density has a maximum there.", "The values leave out spin–orbit coupling."], "values": {"mean_charges_e": {"Rb": 0.67, "Ag": -0.73, "Hg": -0.61}, "mean_basin_volumes_Å3": {"Rb": 35.9, "Ag": 47.0, "Hg": 48.3}}, "structure": {"cell": {"a": 6.985, "b": 4.976, "c": 10.12, "beta": 108.23}, "sites": [["Rb", "2e", 0.2143, 0.25, 0.4283], ["Rb", "2e", 0.7199, 0.25, 0.9271], ["Ag", "2e", 0.1697, 0.25, 0.7783], ["Hg", "2e", 0.6642, 0.25, 0.277]], "relaxed_in": "r²SCAN", "starting_structure": "a calculated one from the Alexandria database"}, "ground_state": {"method": "r²SCAN", "program": "our DFT code", "energy_above_hull_meV_per_atom": 22, "magnetic_order": "none"}, "run_times": {"this_property": ["Our DFT code, r²SCAN single point with Bader charges (8 atoms, 270 k-points): 7 s on 16 vCPUs (AMD EPYC)."]}}